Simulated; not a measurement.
{"formula": "Cu13Ge2", "space_group": "P-1", "property": "plasma frequency and Fermi velocity", "method": {"name": "r²SCAN", "program": "The DFT code and BoltzTraP2 26.3.1", "known_error": "In our tests on 28 metals, its plasma frequencies missed the measured ones by 13% in the median and were mostly too high, most of all in the magnets Fe and FeSn, at 1.7 and 2.6 times the measured."}, "notes": ["The sums over the Fermi surface are at 300 K, without spin–orbit coupling. The plasma frequency is Drude's, unscreened. All electrons are taken to have one mean free path λ, which isn't calculated. Correlations that make electrons heavier are left out."], "caution": "Some of these results are doubtful; see the notes after them.", "structure": {"cell": {"a": 4.434, "b": 6.298, "c": 6.829, "alpha": 71.27, "beta": 83.5, "gamma": 89.06}, "sites": [["Cu", "1a", 0, 0, 0], ["Cu", "2i", 0.1384, 0.2662, 0.2004], ["Cu", "2i", 0.203, 0.4043, 0.8094], ["Cu", "2i", 0.2704, 0.5319, 0.3963], ["Cu", "2i", 0.3341, 0.6651, 0.998], ["Cu", "2i", 0.3906, 0.8, 0.5994], ["Cu", "2i", 0.4644, 0.9332, 0.1942], ["Ge", "2i", 0.0781, 0.1456, 0.6093]], "relaxed_in": "r²SCAN", "starting_structure": "a calculated one from the Alexandria database"}, "values": {"plasma_frequency_eV": 5.94, "rms_fermi_velocity_1e5_m_per_s": 7.82, "resistivity_times_mean_free_path_1e-16_ohm_m2": 11.4, "lowest_plasma_frequency_eV": 5.69, "highest_plasma_frequency_eV": 6.23, "resistivity_times_mean_free_path_along_best_axis_1e-16_ohm_m2": 10.4, "resistivity_times_mean_free_path_along_worst_axis_1e-16_ohm_m2": 12.2}, "ground_state": {"method": "r²SCAN", "program": "dft", "energy_above_hull_meV_per_atom": 23, "magnetic_order": "none"}, "notes_on_the_results": {"notes": ["The plasma frequency is 6.23 eV at 27° from [110], 5.91 at 18° from [01−1] and 5.69 at 11° from [1−10], with a root mean square of 5.94. On their own k-mesh, these sums have 0.26 states per eV and atom at the Fermi level.", "The resistivity times λ is 10.4 × 10⁻¹⁶ Ω m² at 26° from [110], 11.7 at 15° from the normal to the ab plane and 12.2 at 2° from [1−10], with a harmonic mean of 11.4.", "A check of the slopes at some points suggests that the interpolation makes the plasma frequency about 3% too low."]}, "run_times": {"this_property": ["r²SCAN single point with band energies, 44 runs (15 atoms, 250 k-points): from 27 s (bands at 322 k-points) to 91 s (bands at 433 k-points) on 16 vCPUs, summing to 34 min.", "BoltzTraP2, band interpolation and Boltzmann transport, 3 runs (15 atoms, 8 bands): from 12 s (220 irreducible k-points) to 24 s (1,732 irreducible k-points) on 4 vCPUs (AMD EPYC), summing to 49 s.", "BoltzTraP2, band interpolation and Boltzmann transport, 2 runs (15 atoms, 8 bands): 46 s (4,591 irreducible k-points) and 6.1 min (13,864 irreducible k-points) on 32 vCPUs.", "Together these used 13 vCPU-hours."]}}